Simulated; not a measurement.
{"formula": "SbO(SO4)", "space_group": "P-1", "property": "point defect", "of": {"defect": "O vacancy", "site": ["O", "2i", 0.0981, 0.9508, 0.758]}, "method": {"name": "r²SCAN supercell at one k-point, searched from several starting structures in PBEsol, corrected for its size, and set against HSE06's band edges", "program": "VASP 6.6.1, with our DFT code for the band edges and the permittivity, and pydefect 0.10.1 for the correction", "known_error": "Seven anion vacancies' levels were 0.6 eV from measured ones on average; formation energies were 0.5 eV off for Schottky and Frenkel pairs, nearly all in halides, and a like calculation of neutral oxygen vacancies was 0.8 eV off."}, "notes": ["The band edges are HSE06's, by our DFT code, 3.1 eV apart. Aligned by the mean electrostatic potential, HSE06's valence-band top lies 0.50 eV below r²SCAN's, and its conduction-band bottom 0.28 eV above r²SCAN's, whose gap is 2.32 eV with the supercell's settings. These values leave out spin–orbit coupling, which narrows the ground state's gap by 0.02 eV. Unless it is said below, a deep level stays put while those edges move, so its depth changes by that edge's shift.", "The remaining notes are on the crystal's structure and ground state.", "The gap in r²SCAN is typically 20 to 30% too narrow, by our tests."], "caution": "Some of these results are doubtful; see the notes after them.", "structure": {"cell": {"a": 5.172, "b": 5.684, "c": 7.596, "alpha": 67.92, "beta": 70.12, "gamma": 87.89}, "sites": [["Sb", "1a", 0, 0, 0], ["Sb", "1b", 0, 0, 0.5], ["S", "2i", 0.4087, 0.6263, 0.2353], ["O", "2i", 0.0981, 0.9508, 0.758], ["O", "2i", 0.3073, 0.77, 0.0644], ["O", "2i", 0.2821, 0.3309, 0.8555], ["O", "2i", 0.3072, 0.7179, 0.4006], ["O", "2i", 0.3337, 0.3542, 0.3036]], "relaxed_in": "r²SCAN", "starting_structure": "a calculated one from the Alexandria database"}, "values": {"stable_charges": null, "transition_levels": null, "formation_energy_with_fermi_level_at_valence_band_top_eV": null, "formation_energy_with_fermi_level_in_mid_gap_eV": null}, "ground_state": {"method": "r²SCAN", "program": "our DFT code", "energy_above_hull_meV_per_atom": 64, "magnetic_order": "none"}, "notes_on_the_results": {"notes": ["Charges from +2 to −2 were calculated, in a supercell of 70 atoms whose images lie 10.5 Å apart. There, at one mean-value k-point, away from Γ, VASP relaxed 15 defect structures with PBEsol, and then, with r²SCAN, the best at each charge that the defect held. A relaxation stops, often at its first step in the second functional, once it is predicted to gain under 4 meV more in the first or 8 meV in the second, and that gain is counted. One that runs out of steps may have up to 50 meV left. The size correction (after Kumagai and Oba) uses a static permittivity of 11 to 35 by axis. Of three sites it is on the one that is lowest at a charge of 0, by 1.32 and 1.83 eV in PBEsol. Its other charges were started only there, and on another site its levels may differ. Of the five sites that O has, only three were calculated.", "The defect's levels aren't settled, since at a charge of +2, +1, 0, −1 and −2 the whole cell rearranged. Started from the same rearrangement, the perfect supercell gains nothing that matters in PBEsol, so the rearrangement is the defect's own, and reaches too far for this cell.", "These further numbers aren't settled. States at a charge of +2, +1, 0, −1 and −2 aren't counted, since the whole cell rearranged. If they are counted, then by r²SCAN's own states, at +2, +1, 0, −1 and −2, (+2/0) lies 1.33 eV above the valence-band top, (0/−2) lies 1.38 eV below the conduction-band bottom, the uncounted state at a charge of +1 misses being stable by 0.37 eV and the uncounted state at a charge of −1 misses being stable by 0.51 eV. The formation energy in mid-gap is then 0.17 eV, under the conditions of growth that favour the defect most."]}, "run_times": {"this_property": ["Our DFT code, r²SCAN single point (14 atoms, 48 k-points): 11 s on 4 vCPUs (Intel Xeon).", "Our DFT code, HSE06 single point with band energies (14 atoms, 48 k-points, bands at 5 k-points): 60 s on 16 vCPUs (Intel Xeon).", "Our DFT code, r²SCAN single point with band energies (14 atoms, 120 k-points, bands at 4 k-points): 7 s on 16 vCPUs (Intel Xeon).", "Our DFT code, r²SCAN DFPT Γ-point phonons, permittivity and Born charges with their ground state (14 atoms, 84 k-points, further k-points of its own for the field's response): 68 s on 16 vCPUs (Intel Xeon).", "pydefect, finite-size charge corrections, 14 runs: 2 to 3 s each on 4 vCPUs, summing to 36 s.", "Its runs, timed or not, include those on the perfect crystal, and any on an element, but not those behind its hull of competing phases."]}}